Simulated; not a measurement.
{"capacitor": "A film of polar (Pca2₁) HfO₂ (111), 6 cation planes thick, at the polar bulk's lattice, between Rh(111) electrodes", "model": "It's a periodic stack at 0 K, which starts as one domain with abrupt, coherent interfaces, though the search may move their outermost anions. One slab of the electrode joins the film's top to the next image's bottom, which shorts the capacitor. The cell's area is 44.9 Å², each plane has 4 of the film's cations, and the electrodes are strained onto it. Unless a change is named, the film starts stoichiometric, with each face ending in a whole plane of O, one for each outermost cation. Its polar axis is at about 55° to its normal. Polarisation is counted from the cubic fluorite's, with every O kept between its two planes of cations.", "method": "Plane-wave PAW DFT in VASP 6.6.1 at 520 eV, with 4 irreducible k-points, Gaussian smearing of 0.15 eV and no spin. For each face the learned potential PET-MAD proposed structures, from a basin-hopping search of the registry and the outermost atoms' places, at one orientation of the electrode. Where it found several low ones, they were ranked by three DFT steps each, in a film of 4 cation planes whose middle was held as in the bulk. The whole stack's atoms and its third cell vector were then relaxed in r²SCAN+rVV10, with PET-MAD proposing the steps. Every other method is a single point on that structure. A barrier is the distance from the Fermi level to the film's band edge, extrapolated to its outermost cations along the straight line of the electrostatic potential at its middle's atoms, whose slope is the field. In a polar (001) fluorite that line is fitted with a tail from each face, which falls to 31% a plane, so its field is the one that the middle would have without the faces' distortions. r²SCAN+rVV10's edges are those of a crystal that repeats the film's middle, on a Γ-centred mesh and without spin–orbit coupling. Each other method's edges are those, moved by its difference from r²SCAN+rVV10 in the bulk. r²SCAN+rVV10, PBEsol, LDA and RPBE, whose gaps are too small, are each self-consistent in the whole stack, as is TASK, whose gap is wider. The values with HSE06's edges keep r²SCAN+rVV10's potential and Fermi level in the stack. The polarisation is the Berry phase of the crystal that repeats the middle, and the displacement field adds the electrons' response to the film's field, by PBEsol's optical permittivity. A layer's offset is null where it lacks a fifth or more of the bulk's anions. A contact is a pair within 1.2 times the sum of its covalent radii, and isn't a bond where anions lie between two metals.", "known_errors": "These ideal interfaces miss our marks against measured ones, which are rough, oxidised and full of defects. Our 52 barriers with HSE06's edges are a mean of 0.6 eV (28%) off, counting three that we couldn't calculate as wholly wrong, and their changes between electrodes 0.47 eV (94%), with 71% of signs right. In GaN the Fermi level always came out too near the valence band, by up to 1.2 eV. In our own tests, HSE06 in the whole stack differed from its edges alone by a mean of 0.15 eV, and by up to 0.7 (25%). An electrode twice as thick moved two stacks' barriers by up to 0.07 eV (3%), and Quantum ESPRESSO matched VASP's PBEsol barriers to a mean of 0.01 eV (under 1%). The barriers' changes on switching also miss our mark. Eight are a mean of 0.7 eV (130%) from measured ones, which is worse than guessing no change. SrRuO₃'s screening length on BaTiO₃ is 2.1 and 3.4 times two measured ones. An electrode twice as thick moved two stacks' changes by 0.05 eV (14 and 10%). Faces of nearly the same energy can have very different barriers, and the search can miss a lower one. Between HfO₂, Hf₀.₅Zr₀.₅O₂ and ZrO₂ on one electrode, beyond the usual shift between those films, 30% of the barriers differed by over 0.25 eV (14% of their mean), and the worst by 2.5 eV, which can reverse the change on switching. So such a difference may come from the face that was found, and not from the film or electrode.", "numerical_checks": "The relaxation took 5 DFT points, and left a largest force of 0.017 eV/Å. A single point with spin ended with no moment over 0.05 µB. A finer k-mesh moves PBEsol's barriers by up to 0.016 eV (0.4% of its gap), and the voltage across the film from 0.109 to 0.090 V (by 18%).", "the_film's_bulk": {"lattice": "stress-free", "atoms_in_its_cell": 12, "that_cell's_r²SCAN+rVV10_edges_A": [5.221, 5.012, 5.035], "angles_deg": [90.0, 90.0, 90.0], "gaps_eV": {"r²SCAN+rVV10": 4.95, "PBEsol": 4.36, "LDA": 4.28, "RPBE": 4.54, "TASK": 5.82, "HSE06": 6.12}, "the_polar_phase's_r²SCAN+rVV10_polarisation_across_the_film_uC_per_cm2": 32.0, "its_PBEsol_optical_permittivity": 5.09}, "the_electrodes": {"crystal": "fcc Rh", "face": "Rh(111)", "r²SCAN+rVV10_bulk_a_b_c_A": [3.795, 3.795, 3.795], "principal_strains_to_fit_the_film_percent": [2.7, 0.0], "atomic_planes": 5, "atoms_in_its_first_plane": {"Rh": 7}}, "on_switching": {"about": "The downward state is the upward one inverted. Each polarity has its own lowest interfaces, so these include any change in their bonding or registry, which a real electrode may not follow. The effective screening length is ε₀ times the barrier's change over the displacement field's, and is negative where that bonding outweighs the imperfect screening.", "either_electrode": {"electron_barrier_with_the_polarisation_pointing_away_less_towards_it_eV": {"r²SCAN+rVV10": -0.1, "PBEsol": -0.11, "LDA": -0.08, "RPBE": -0.09, "TASK": -0.1, "the_methods_agree_in_sign": "yes", "PBEsol_on_a_finer_k-mesh": -0.09}, "r²SCAN+rVV10_effective_screening_length_A": -0.013}}, "polarised_upwards": {"outcome": "It stays polar, with 104% of the bulk's polarisation across its middle.", "between_the_outermost_cation_planes_A": 14.68, "barriers_at_the_bottom_and_top_eV": {"HSE06's edges on r²SCAN+rVV10's line-up": {"for_electrons": [2.76, 2.86], "for_holes": [3.35, 3.25]}, "r²SCAN+rVV10": {"for_electrons": [2.34, 2.44], "for_holes": [2.6, 2.5]}, "PBEsol": {"for_electrons": [2.05, 2.16], "for_holes": [2.31, 2.2]}, "LDA": {"for_electrons": [1.98, 2.06], "for_holes": [2.3, 2.22]}, "RPBE": {"for_electrons": [2.18, 2.27], "for_holes": [2.36, 2.27]}, "TASK": {"for_electrons": [2.88, 2.99], "for_holes": [2.93, 2.83]}, "PBEsol_on_a_finer_k-mesh": {"for_electrons": [2.07, 2.16], "for_holes": [2.3, 2.21]}}, "upward_field_in_the_film_MV_per_cm": {"r²SCAN+rVV10": 0.7, "PBEsol": 0.7, "LDA": 0.6, "RPBE": 0.6, "TASK": 0.7}, "r²SCAN+rVV10_in_the_middle": {"upward_polarisation_of_its_structure_at_no_field_uC_per_cm2": 33.2, "upward_displacement_field_uC_per_cm2": 33.5, "strain_across_the_film_percent": 0.1}, "r²SCAN+rVV10_cation_planes_from_the_bottom": {"height_A": [0.0, 2.94, 5.88, 8.82, 11.75, 14.68], "cations'_offset_above_their_layer's_anions_A": [0.14, 0.18, 0.17, 0.17, 0.17, 0.23], "that_offset_in_the_bulk_A": [0.17, 0.17, 0.17, 0.17, 0.17, 0.17], "states_at_the_Fermi_level_per_eV_and_cation": [0.049, 0.0027, 0.00014, 0.00023, 0.0045, 0.078], "nearest_phase_of_each_layer": ["polar upwards", "polar upwards", "polar upwards", "polar upwards", "polar upwards", "polar upwards, but distorted"], "cations'_mean_Bader_charge_e": [2.59, 2.66, 2.66, 2.66, 2.66, 2.54]}, "r²SCAN+rVV10_interfaces": {"bottom": {"outermost_cations_to_the_electrode's_first_plane_A": 2.89, "that_plane's_buckling_A": 0.12, "outermost_non-metals'_heights_beyond_those_cations_A": {"O": [0.72, 0.73, 0.85, 0.99]}, "contacts_from_the_film_to_the_electrode": [{"pair": "O–Rh", "per_nm2": 8.9, "shortest_and_mean_A": [1.98, 2.13]}, {"pair": "Hf–Rh", "per_nm2": 33.4, "shortest_and_mean_A": [2.94, 3.43]}], "Bader_charge_of_the_electrode's_nearer_half_e_per_nm2": 0.91, "outermost_non-metals'_mean_Bader_charges_e": {"O": -1.22}, "search": "PET-MAD relaxed 192 structures, and DFT tried 2. In J/m² over the chosen one they had 0.00, 0.04 in r²SCAN+rVV10, roughly, and 0.00, 0.00 on PET-MAD."}, "top": {"outermost_cations_to_the_electrode's_first_plane_A": 2.73, "that_plane's_buckling_A": 0.19, "outermost_non-metals'_heights_beyond_those_cations_A": {"O": [-0.21, 0.6, 0.72, 0.77]}, "contacts_from_the_film_to_the_electrode": [{"pair": "O–Rh", "per_nm2": 6.7, "shortest_and_mean_A": [2.02, 2.07]}, {"pair": "Hf–Rh", "per_nm2": 31.2, "shortest_and_mean_A": [2.88, 3.3]}], "Bader_charge_of_the_electrode's_nearer_half_e_per_nm2": -1.18, "outermost_non-metals'_mean_Bader_charges_e": {"O": -1.25}, "search": "PET-MAD relaxed 192 structures, and DFT tried 3. In J/m² over the chosen one they had 0.00, 0.06, 0.09 in r²SCAN+rVV10, roughly, and 0.00, 0.00, 0.13 on PET-MAD."}}, "r²SCAN+rVV10_structure": {"formula": "O48Hf24Rh35", "cell_A": [[-3.471, 6.199, 0.0], [-7.237, 0.0, 0.0], [-0.595, -0.964, 28.965]], "only_these_atoms_are_printed": "those from 0.7 Å inside the outermost cations' planes to 3.7 Å outside", "atoms_x_y_z_A": "Rh -7.80 4.66 -2.95; Rh -5.74 2.92 -2.95; Rh -3.75 1.14 -2.94; Rh -1.15 1.98 -2.87; Rh -6.30 0.31 -2.85; Rh -3.20 3.80 -2.84; Rh -5.23 5.53 -2.82; O -7.87 4.39 -0.99; O -1.15 1.53 -0.85; O -3.37 4.09 -0.73; O -5.66 1.02 -0.72; O -5.54 5.22 -0.34; Hf -3.59 6.09 -0.13; Hf -5.23 3.10 -0.06; Hf -7.40 6.11 0.00; Hf -8.97 3.15 0.18; O -3.55 1.91 0.52; O -5.07 5.41 14.11; O -8.66 3.42 14.47; Hf -6.77 4.18 14.55; Hf -3.29 4.20 14.66; Hf -1.12 1.21 14.74; Hf -4.93 1.29 14.75; O -6.58 0.03 15.27; O -3.00 1.53 15.40; O -5.06 3.32 15.45; Rh -5.93 0.37 17.29; Rh -7.35 4.82 17.36; Rh -3.25 1.30 17.41; Rh -7.92 2.21 17.42; Rh -5.32 3.09 17.44; Rh -4.73 5.72 17.47; Rh -2.68 3.96 17.48"}}, "run_times": ["r²SCAN+rVV10 relaxation of the film's bulk crystal in VASP (12 atoms): 676 s on 32 vCPUs (AMD EPYC).", "r²SCAN+rVV10, PBEsol, LDA, RPBE, TASK band edges of the film's bulk crystal in VASP (12 atoms): 71 s on 32 vCPUs (AMD EPYC).", "HSE06 band edges of the film's bulk crystal in VASP (12 atoms): 1,942 s on 32 vCPUs (AMD EPYC).", "r²SCAN+rVV10 Berry phases and PBEsol optical permittivity of the film's bulk crystal in VASP (12 atoms): 841 s on 32 vCPUs (AMD EPYC).", "r²SCAN+rVV10 relaxation of an electrode's bulk crystal in VASP (4 atoms): 387 s on 16 vCPUs (AMD EPYC).", "search for an interface's structure with the learned potential PET-MAD, 2 runs (71 atoms): 537 to 563 s each on 32 vCPUs (AMD EPYC).", "first relaxation of a capacitor with the learned potential PET-MAD, 5 runs (83 to 107 atoms): 15 to 26 s each on 8 vCPUs (AMD EPYC, Intel Xeon).", "r²SCAN+rVV10 relaxation of a capacitor in VASP, with steps from PET-MAD, 5 runs (83 to 107 atoms): 1,023 to 2,011 s each on 32 vCPUs (AMD EPYC, Intel Xeon).", "r²SCAN+rVV10 single point of a capacitor in VASP, with Bader charges by critic2 (107 atoms): 777 s on 32 vCPUs (AMD EPYC).", "PBEsol, LDA, RPBE single points of a capacitor in VASP (107 atoms): 1,317 s on 32 vCPUs (AMD EPYC).", "PBEsol single point of a capacitor in VASP (107 atoms): 984 s on 32 vCPUs (AMD EPYC).", "r²SCAN+rVV10 single point of a capacitor with spin in VASP (107 atoms): 2,382 s on 32 vCPUs (AMD EPYC).", "TASK single point of a capacitor in VASP (107 atoms): 1,137 s on 32 vCPUs (Intel Xeon).", "r²SCAN+rVV10 band edges and Berry phase of a crystal that repeats the film's middle in VASP (12 atoms): 106 s on 32 vCPUs (AMD EPYC)."]}